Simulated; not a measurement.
{"formula": "Rb2NaHoF6", "space_group": "Fm-3m", "property": "relaxed structure and formation energy", "method": {"name": "r²SCAN", "program": "our DFT code", "known_error": "On compounds of trivalent lanthanides with 4f in the core in our tests, it missed measured volumes by 1.5% and five formation enthalpies by 0.1 eV per atom on average. Its competing phases and elements may have used one too. Put on one zero, their energies agreed within 0.13 meV per atom in nine of ten, but about one magnetic run in fifty ended in another state."}, "notes": ["A learned potential took the relaxation's first steps, and DFT finished it. No distortion of lower symmetry was looked for, except any that an order of spins or orbitals brings, so the crystal may be unstable against one.", "The hull is built from a list of measured and predicted phases of these elements, in the same method. Most of those were relaxed by a learned potential and then loosely by DFT, which in a few left the potential's cell as it was.", "The formation energy is relative to bcc Rb, bcc Na, hcp Ho (taken without spin, though weak 5d moments would lower that metal by about 20 meV per atom in r²SCAN with 4f frozen) and F₂ molecules.", "Ho is calculated as trivalent, with its 4f electrons held in the core, so their moment and levels are left out. Its PAW file is pslibrary's, regenerated with an added f projector that was set by agreement with VASP.", "Holding 4f in the core leaves false steps in formation energy from one lanthanide to the next. The energy above the hull mostly cancels these steps. A frozen 4f shell overstates the lanthanides' contraction. In our r²SCAN tests against measured cells, insulators' volumes were typically 2% too large with Pr or Nd and 1 to 2% too small with Dy to Tm, against 0.5% too large with Y, La or Lu.", "The gap in r²SCAN is usually too narrow, but the 4f levels that are left out, above all Pr's and Tb's, can really lie inside a wide gap, and make the real one narrower still."], "structure": {"cell": {"a": 8.804}, "sites": [["Rb", "8c", 0.25, 0.25, 0.25], ["Na", "4a", 0, 0, 0], ["Ho", "4b", 0.5, 0.5, 0.5], ["F", "24e", 0.2562, 0, 0]], "relaxed_in": "r²SCAN", "before_relaxation": {"source": "a calculated one from the Materials Project", "space_group": "Fm-3m", "cell": {"a": 8.979}, "sites": [["Rb", "8c", 0.25, 0.25, 0.25], ["Na", "4a", 0, 0, 0], ["Ho", "4b", 0.5, 0.5, 0.5], ["F", "24e", 0.2583, 0, 0]]}}, "values": {"formation_energy_eV_per_atom": -3.608, "energy_above_hull_meV_per_atom": 0, "band_gap_eV": 7.59, "gap_is_direct": true, "least_direct_gap_eV": 7.59, "density_g_per_cm3": 4.6, "volume_Å3_per_atom": 17.06, "magnetic_order_without_4f_moments": "none", "dimensions_of_bonding": 3, "is_polar": false, "nearest_neighbours_Å": {"Ho–F": 2.15, "Na–F": 2.26, "Rb–F": 3.11}, "neighbours": {"Rb": "12 F at 3.11 Å [RbF₁₂ cuboctahedron]", "Na": "6 F at 2.26 Å [NaF₆ octahedron]", "Ho": "6 F at 2.15 Å [HoF₆ octahedron]", "F": "1 Ho at 2.15 Å, 1 Na at 2.26 Å and 4 Rb at 3.11 Å"}, "shortest_distances_of_other_pairs_Å": {"Rb–Na": 3.81, "Rb–Ho": 3.81}, "lowest_mixture_of_other_formulas": [{"formula": "Rb3HoF6", "space_group": "P2_1/c", "share_of_atoms": 0.667, "formation_energy_eV_per_atom": -3.583, "structure_is_from": "Alexandria"}, {"formula": "NaHoF4", "space_group": "Pc", "share_of_atoms": 0.2, "formation_energy_eV_per_atom": -4.052, "structure_is_by_analogy": true}, {"formula": "NaF", "space_group": "Fm-3m", "share_of_atoms": 0.133, "formation_energy_eV_per_atom": -2.951, "structure_is_from": "the Materials Project"}], "energy_above_that_mixture_meV_per_atom": -16}, "notes_on_the_results": {"notes": ["Through its 6 F, Na shares corners with 6 Ho. Through its 6 F, Ho shares corners with 6 Na. That count leaves out Rb.", "Another structure of this formula, one from the Materials Project in space group I4/m, is level with the crystal, and has nearly the same volume.", "The relaxed crystal is itself among the listed phases, one from the Materials Project, and the Materials Project or the COD lists a sample in its space group.", "No moments survive from a start with parallel spins.", "The band gap is direct, at Γ."]}, "run_times": {"relaxation_and_ground_state": ["The learned potential PET-OMat, first guess at the structure, which DFT may not use (10 atoms): 9 s on 4 vCPUs (AMD EPYC).", "Our DFT code, r²SCAN single point, 2 runs (10 atoms): 7 s (4×4×4 k-mesh, spin-polarised) and 9 s (6×6×6 k-mesh) on 4 vCPUs (AMD EPYC).", "Our DFT code, r²SCAN relaxation (10 atoms, 4×4×4 k-mesh, 5 steps): 12 s on 4 vCPUs (AMD EPYC).", "Our DFT code, r²SCAN single point with band energies, 2 runs (10 atoms, 4×4×4 k-mesh): 7 s (bands at 2 k-points) and 10 s (bands at 32 k-points) on 4 vCPUs (AMD EPYC).", "Together these used 3.6 vCPU-minutes."]}}